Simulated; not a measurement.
{"formula": "P4ON6", "space_group": "Pnnm", "property": "large polarons", "method": {"name": "r²SCAN, by Fröhlich's model and Feynman's solution of it, from the band masses, the Born charges and the vibrations at Γ", "program": "dft", "known_error": "In our tests on six simple semiconductors and halides, the electrons' coupling lay within 20% of the value that follows from measurements in five (listed by Devreese, arXiv:cond-mat/0004497) and was half of it in CuCl (whose measured phonon we took from memory), and holes, edges of d or f bands and compounds of Pb, Bi or Po weren't tested."}, "notes": ["Masses are in electron masses, at the polar phonons' energy from each band edge, and α is the Fröhlich coupling. The model leaves out short-range forces, which can trap a carrier whatever its α.", "Here k is in the reciprocal vectors of the cell that is given.", "The remaining notes are on the crystal's structure and ground state.", "The gap in r²SCAN is typically 20 to 30% too narrow, by our tests."], "structure": {"cell": {"a": 6.115, "b": 6.859, "c": 6.839}, "sites": [["P", "4e", 0, 0, 0.1859], ["P", "4g", 0.2057, 0.36, 0], ["O", "2c", 0, 0.5, 0], ["N", "4g", 0.1022, 0.137, 0], ["N", "8h", 0.1754, 0.8794, 0.2987]], "relaxed_in": "r²SCAN", "starting_structure": "a calculated one from the Materials Project"}, "values": {"electron_frohlich_coupling": 1.55, "electron_polaron_binding_meV": 178, "electron_polaron_mass_m_e": 0.92, "hole_frohlich_coupling": null, "hole_polaron_binding_meV": null, "hole_polaron_mass_m_e": null, "mean_longitudinal_polar_phonon_meV": 113}, "ground_state": {"method": "r²SCAN", "program": "dft", "energy_above_hull_meV_per_atom": 0, "magnetic_order": "none"}, "notes_on_the_results": {"notes": ["ε∞ is 3.38 and ε₀ is 6.86, and 1/ε∞ − 1/ε₀, as a mean over directions, is 0.150. The longitudinal polar modes that screen most lie between 59 and 184 meV. One mean stands for them only roughly.", "Electrons, at a point near k = (0.4, 0.33, 0): the conductivity mass is 0.66, and α uses ⟨√m⟩² = 0.82. Summed over the polar modes, α is 1.55, and with a mean phonon of 113 meV the length √(ħ/2mω) is 6.4 Å. The polaron is bound by 178 meV, and its mass is 0.92. With the band's anisotropy, the coupling is taken to add to the polaron's mass as α = 1.79 would in a round band. By direction and band, the masses run from about 0.41 to 2.4 or more, so one mass stands for them only roughly.", "Holes, at the zone-boundary point k = (0, 0, 0.5): the conductivity mass is 3.6, and α uses ⟨√m⟩² = 4.9, over 2 bands. Summed over the polar modes, α is 3.81, and with a mean phonon of 112 meV the length √(ħ/2mω) is 2.6 Å. The polaron is bound by 452 meV, and its mass is 27. With the band's anisotropy, the coupling is taken to add to the polaron's mass as α = 6.12 would in a round band. The bands' mixing, which is left out, would make the polaron heavier. By direction and band, the masses run from about 0.87 to 31 or more, so one mass stands for them only roughly. The polaron's binding and mass are unsure, and α is rough, since the length is too short for a model that treats the crystal as a continuum. None of these numbers for the holes counts as a value, since in r²SCAN another valley, or a flat stretch of the band, lies within 0.05 eV of their edge, and the model leaves that out."]}, "run_times": {"this_property": ["r²SCAN DFPT Γ-point phonons, permittivity and Born charges with their ground state (22 atoms, 36 k-points, 144-point k-mesh for the field's response in a reduced basis): 3.5 min on 16 vCPUs (AMD EPYC).", "r²SCAN single point with band energies, 2 runs (22 atoms, 36 k-points): 7 s (bands at 56 k-points) and 15 s (bands at 197 k-points) on 16 vCPUs (AMD EPYC).", "r²SCAN single point with band energies, 5 runs (22 atoms, 36 k-points): from 8 s (bands at 1 k-point) to 14 s (bands at 14 k-points) on 4 vCPUs (Intel Xeon), summing to 52 s.", "Together these used 65 vCPU-minutes."]}}